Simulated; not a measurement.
{"material": "amorphous Ge₄₉Ga₁₉Se₃₂", "family": "infrared chalcogenide glasses", "design": {"base": "Ge", "second": "Ga", "second_percent": 19, "third": "Se", "third_percent": 32, "fourth": null, "fourth_percent": 0}, "nominal_atomic_percent": {"Ga": 19.0, "Ge": 49.0, "Se": 32.0}, "method": "One cell of this glass, which learned potentials quenched from the melt and DFT then relaxed. One cell's values scatter about the glass's. The melts were cooled under a load, which was chosen to bring six trial glasses near their measured densities. So fast a quench leaves more disorder than a real glass has, and the composition may really crystallise or unmix. The cells were relaxed in r²SCAN+rVV10 at one k-point, without spin, first by VASP and then more tightly by our DFT code, which moved this cell's atoms by up to 0.06 Å. The density, the neighbours, the spectrum and HSE06's levels are our DFT code's, of the cells as it left them. The moduli, the formation energy and any dielectric constant are VASP's, of the cells as VASP had left them. A cell counts as relaxed if no force is over 0.15 eV/Å. A learned potential proposes how the ions follow a strain or a field, and directions in which it slides are pinned. That can leave one cell's modulus a fifth too high. The moduli are Voigt's averages, an upper bound. Neighbours are counted within 0.4 Å of the sum of their covalent radii but not across four-membered rings, and their means are over the atoms. The mean bond length averages each kind of bond's median. The formation energy is from the elements' crystals and molecules, whose runs had their own cutoff and k-meshes, with no correction. The electrons' responses are plain r²SCAN's. The spectrum is our DFT code's, of independent electrons on a 2×2×2 mesh, with the empty bands raised by HSE06's shift. Tauc's line is fitted where α is 100,000 to 400,000 per cm. The index is at 1550 nm, from that spectrum alone. The index leaves out the defects' absorption, below the Tauc gap or under 0.25 eV in r²SCAN. From that cut up to the foot of the range of Tauc's fit, or to 0.2 eV above the cut if that is higher, ε₂ is capped by a curve of Tauc's form, (1 − cut/E)², which is scaled to meet the spectrum there, so that ε₂ falls to zero with no step. That shape is a choice. The cut, and the share of ε₂ that the cap keeps, are the whole glass's. A nearly gapless cell's index can be a fifth from the others'. In plain r²SCAN this cell's gap is 0.25 eV at Γ, but 0.01 eV on the spectrum's mesh, so a gap at Γ overstates its band gap.", "check_against_measurements": {"summary": "Against measurements on chalcogenide films and glasses, this method's mean error, and its root-mean-square error in a change, were: density 3% low and 4% (32 cases, and 1 with no value); Young's modulus 14% low and 20% (32 cases); index 7% high and 11% (18 cases); dielectric constant κ 4% high and 24% (8 cases, and 2 with no value); Tauc gap 22% low and 29% (27 cases). Over amorphous materials of all sorts, they were 1% high and 2% for 50 bond lengths, and 1% high and 13% for 53 coordination numbers. Between like materials the Tauc gap did no better than predicting no change. There were too few cases to judge dielectric constant κ. No formation energy or thermal conductivity was compared. The check didn't have the cap on the spectrum, or our DFT code's relaxation, spectra and levels, so the errors with those are untested.", "properties": {"density": {"bar": "met", "least_change_taken_as_resolved": "10%"}, "Young's modulus": {"bar": "missed, with an error in a change of 20%, against a bar of 13% and 44% for predicting no change", "least_change_taken_as_resolved": "22%"}, "refractive index": {"bar": "missed, with an error in a change of 11%, against a bar of 3.5% and 22% for predicting no change", "least_change_taken_as_resolved": "13%"}, "mean bond length": {"bar": "missed, with an error in a change of 2.7% among films, against a bar of 2% and 22% for predicting no change", "least_change_taken_as_resolved": "4%"}, "mean coordination number": {"bar": "missed, with an error in a change of 13% (15% among films), against a bar of 10% and 69% for predicting no change", "least_change_taken_as_resolved": "17%"}}, "failed": {"Tauc gap, between like materials": "an error in a change of 29%, against a bar of 9% and 24% for predicting no change"}}, "atoms_in_the_cell": {"Ga": 20, "Ge": 51, "Se": 33}, "density_g_per_cm3": 4.963, "youngs_modulus_gpa": null, "mean_coordination": 3.558, "mean_bond_length_angstrom": 2.47, "formation_energy_ev_per_atom": -0.139, "refractive_index": 3.773, "tauc_gap_ev": null, "bulk_modulus_gpa": null, "shear_modulus_gpa": null, "hse06_gap_between_levels_at_gamma_ev": 0.39, "failures": ["It gave no response to a field. As VASP had left it, its gap in r²SCAN is under 0.25 eV, which is too narrow for a finite field."], "structure_from_the_learned_potential": {"cubic_cell_side_angstrom": 13.683, "positions_angstrom": {"Ga": [[11.341, 2.151, 6.193], [1.473, 1.841, 7.125], [13.285, 12.173, 6.201], [5.111, 9.84, 10.318], [9.162, 1.04, 9.023], [8.677, 4.915, 10.458], [13.133, 6.085, 0.462], [6.662, 2.452, 8.341], [10.381, 5.431, 3.672], [11.693, 2.263, 12.294], [6.815, 9.461, 5.763], [5.9, 5.906, 9.032], [6.948, 3.974, 1.88], [6.437, 7.434, 2.378], [3.879, 12.558, 5.312], [10.45, 9.626, 4.545], [8.342, 8.082, 11.142], [10.32, 2.097, 2.332], [12.377, 12.056, 10.379], [3.431, 5.7, 0.767]], "Ge": [[9.654, 3.624, 12.442], [2.829, 10.846, 3.878], [12.061, 10.519, 12.224], [2.223, 11.927, 8.613], [8.401, 11.756, 11.179], [13.528, 10.37, 0.601], [8.322, 12.222, 5.492], [6.678, 9.598, 3.331], [1.51, 0.818, 0.428], [13.034, 8.615, 10.954], [13.365, 8.863, 8.467], [1.826, 13.196, 6.563], [0.159, 5.305, 7.425], [4.008, 7.158, 5.937], [2.569, 9.125, 5.715], [4.044, 9.761, 0.613], [0.464, 8.326, 4.832], [1.96, 10.249, 13.107], [12.817, 10.356, 4.645], [2.674, 5.457, 7.131], [1.903, 4.856, 10.941], [6.878, 13.603, 11.985], [4.12, 2.614, 4.138], [12.621, 2.908, 2.21], [0.908, 13.017, 10.34], [7.579, 0.181, 0.696], [3.359, 3.166, 6.524], [0.523, 11.26, 2.866], [4.496, 12.799, 11.734], [5.327, 13.546, 1.89], [1.349, 8.072, 2.534], [12.746, 7.287, 6.519], [2.087, 12.681, 12.445], [8.503, 2.517, 0.787], [11.928, 6.479, 10.953], [2.059, 9.522, 8.117], [13.658, 13.482, 2.117], [12.632, 2.623, 10.11], [3.621, 1.862, 1.639], [4.848, 11.026, 2.527], [1.607, 6.186, 12.959], [3.514, 5.85, 9.365], [8.728, 10.806, 3.282], [1.046, 1.595, 9.534], [4.925, 6.169, 3.885], [11.188, 13.573, 1.663], [9.283, 12.059, 1.312], [13.403, 4.88, 9.811], [9.735, 10.695, 12.992], [1.676, 8.305, 11.689], [3.275, 8.264, 9.824]], "Se": [[12.65, 8.285, 1.474], [0.006, 2.888, 0.017], [4.881, 3.738, 0.395], [10.941, 5.777, 13.06], [5.063, 7.516, 0.317], [11.318, 13.541, 5.675], [9.994, 12.591, 9.558], [9.968, 6.939, 9.634], [13.47, 3.344, 6.044], [4.596, 12.133, 9.38], [7.53, 9.9, 9.729], [10.476, 7.136, 5.423], [8.438, 5.999, 2.029], [9.783, 3.173, 4.535], [12.776, 5.25, 2.817], [2.725, 5.582, 3.08], [2.366, 2.55, 11.304], [8.726, 8.616, 13.384], [0.458, 1.636, 3.572], [7.725, 4.614, 8.137], [9.06, 10.073, 6.614], [5.585, 10.739, 12.635], [11.183, 0.055, 12.899], [6.127, 4.048, 4.222], [7.951, 1.033, 7.004], [6.75, 6.266, 11.308], [5.878, 11.601, 6.468], [7.597, 1.905, 10.743], [5.786, 7.877, 7.424], [10.764, 2.787, 8.55], [12.216, 10.916, 8.125], [5.483, 0.541, 4.298], [4.386, 2.231, 8.484]]}}, "structure_relaxed_by_dft": {"cubic_cell_side_angstrom": 13.711, "positions_angstrom": {"Ga": [[11.351, 2.078, 6.244], [1.486, 1.788, 7.126], [13.28, 12.12, 6.189], [5.124, 9.817, 10.34], [9.16, 1.111, 9.12], [8.695, 4.923, 10.599], [13.203, 6.073, 0.48], [6.655, 2.473, 8.355], [10.51, 5.396, 3.748], [11.755, 2.255, 12.34], [6.742, 9.594, 5.784], [5.942, 5.931, 9.071], [7.126, 4.099, 1.994], [6.456, 7.506, 2.385], [3.794, 12.582, 5.251], [10.388, 9.576, 4.512], [8.362, 8.102, 11.156], [10.397, 2.121, 2.309], [12.413, 12.054, 10.338], [3.527, 5.691, 0.78]], "Ge": [[9.768, 3.685, 12.571], [2.782, 10.801, 3.832], [12.076, 10.56, 12.206], [2.218, 11.87, 8.607], [8.426, 11.784, 11.18], [13.506, 10.41, 0.583], [8.377, 12.336, 5.402], [6.62, 9.667, 3.346], [1.595, 0.61, 0.589], [13.082, 8.617, 10.981], [13.411, 8.846, 8.492], [1.785, 13.163, 6.562], [0.196, 5.248, 7.464], [3.983, 7.171, 5.936], [2.578, 9.166, 5.744], [4.055, 9.821, 0.626], [0.499, 8.339, 4.829], [1.963, 10.225, 13.178], [12.765, 10.295, 4.622], [2.684, 5.422, 7.078], [1.97, 4.825, 10.979], [6.871, 13.619, 12.016], [4.113, 2.688, 4.068], [12.696, 2.881, 2.144], [0.94, 13.018, 10.321], [7.439, 0.253, 0.738], [3.346, 3.127, 6.447], [0.441, 11.278, 2.917], [4.497, 12.775, 11.76], [5.04, 0.011, 1.742], [1.495, 8.114, 2.532], [12.88, 7.244, 6.521], [2.041, 12.664, 12.46], [8.542, 2.551, 0.811], [11.999, 6.478, 11.021], [2.071, 9.468, 8.14], [13.549, 13.435, 2.065], [12.72, 2.585, 10.149], [3.447, 2.327, 1.503], [4.818, 11.137, 2.508], [1.673, 6.144, 13.018], [3.551, 5.796, 9.336], [8.712, 10.846, 3.266], [1.146, 1.585, 9.557], [4.925, 6.255, 3.885], [11.091, 13.575, 1.641], [9.155, 12.119, 1.274], [13.481, 4.868, 9.867], [9.744, 10.741, 13.016], [1.696, 8.299, 11.727], [3.297, 8.221, 9.851]], "Se": [[12.731, 8.269, 1.45], [0.112, 2.747, 13.693], [5.241, 4.029, 0.384], [10.972, 5.83, 13.154], [5.028, 7.609, 0.331], [11.276, 13.473, 5.74], [10.004, 12.662, 9.554], [10.027, 6.915, 9.701], [13.475, 3.301, 6.078], [4.558, 12.104, 9.391], [7.555, 9.936, 9.739], [10.599, 7.08, 5.555], [8.585, 6.097, 2.19], [9.872, 3.137, 4.531], [12.894, 5.198, 2.863], [2.728, 5.589, 3.075], [2.483, 2.512, 11.365], [8.709, 8.67, 13.402], [0.361, 1.539, 3.597], [7.781, 4.629, 8.242], [9.041, 10.176, 6.552], [5.589, 10.735, 12.627], [11.075, 0.064, 12.907], [6.143, 4.11, 4.27], [8.003, 1.074, 7.063], [6.741, 6.307, 11.358], [5.841, 11.759, 6.41], [7.504, 1.914, 10.78], [5.786, 7.898, 7.405], [10.83, 2.784, 8.604], [12.206, 10.872, 8.125], [5.37, 0.56, 4.205], [4.367, 2.321, 8.483]]}}, "structure_as_vasp_had_left_it": {"cubic_cell_side_angstrom": 13.732, "positions_angstrom": {"Ga": [[11.388, 2.1, 6.243], [1.513, 1.788, 7.15], [13.311, 12.156, 6.194], [5.134, 9.833, 10.358], [9.182, 1.098, 9.108], [8.717, 4.93, 10.61], [13.217, 6.102, 0.481], [6.663, 2.469, 8.412], [10.501, 5.41, 3.751], [11.777, 2.276, 12.364], [6.764, 9.591, 5.79], [5.951, 5.933, 9.097], [7.103, 4.098, 1.957], [6.461, 7.504, 2.4], [3.806, 12.586, 5.257], [10.412, 9.599, 4.521], [8.379, 8.112, 11.169], [10.392, 2.146, 2.302], [12.43, 12.075, 10.359], [3.529, 5.703, 0.769]], "Ge": [[9.785, 3.702, 12.596], [2.788, 10.806, 3.835], [12.093, 10.575, 12.222], [2.217, 11.882, 8.624], [8.439, 11.797, 11.187], [13.523, 10.439, 0.584], [8.378, 12.355, 5.425], [6.648, 9.67, 3.348], [1.59, 0.588, 0.61], [13.098, 8.636, 10.989], [13.43, 8.861, 8.496], [1.803, 13.182, 6.575], [0.202, 5.264, 7.473], [3.99, 7.172, 5.945], [2.592, 9.181, 5.762], [4.065, 9.827, 0.63], [0.509, 8.362, 4.835], [1.966, 10.245, 13.207], [12.79, 10.322, 4.631], [2.697, 5.427, 7.105], [1.961, 4.839, 11.003], [6.887, 13.635, 12.027], [4.096, 2.674, 4.085], [12.698, 2.903, 2.142], [0.939, 13.036, 10.342], [7.451, 0.249, 0.732], [3.377, 3.129, 6.486], [0.445, 11.303, 2.918], [4.506, 12.797, 11.771], [5.059, 13.708, 1.753], [1.513, 8.128, 2.534], [12.901, 7.258, 6.519], [2.048, 12.687, 12.483], [8.539, 2.556, 0.795], [12.018, 6.494, 11.031], [2.077, 9.474, 8.159], [13.548, 13.465, 2.088], [12.731, 2.591, 10.161], [3.459, 2.268, 1.499], [4.834, 11.136, 2.519], [1.666, 6.165, 13.04], [3.56, 5.806, 9.367], [8.733, 10.869, 3.275], [1.14, 1.587, 9.579], [4.922, 6.245, 3.888], [11.096, 13.616, 1.634], [9.174, 12.138, 1.271], [13.496, 4.877, 9.876], [9.76, 10.759, 13.029], [1.694, 8.322, 11.745], [3.307, 8.235, 9.875]], "Se": [[12.753, 8.296, 1.462], [0.122, 2.758, 13.726], [5.233, 4.041, 0.339], [10.989, 5.856, 13.163], [5.046, 7.615, 0.325], [11.297, 13.51, 5.767], [10.018, 12.664, 9.553], [10.045, 6.928, 9.707], [13.518, 3.312, 6.086], [4.564, 12.119, 9.403], [7.566, 9.946, 9.747], [10.61, 7.103, 5.553], [8.586, 6.092, 2.177], [9.88, 3.149, 4.543], [12.886, 5.221, 2.865], [2.725, 5.589, 3.068], [2.465, 2.522, 11.395], [8.721, 8.687, 13.418], [0.339, 1.561, 3.606], [7.79, 4.629, 8.256], [9.061, 10.187, 6.566], [5.597, 10.755, 12.647], [11.106, 0.07, 12.916], [6.138, 4.096, 4.244], [7.984, 1.077, 7.072], [6.763, 6.311, 11.383], [5.857, 11.757, 6.422], [7.552, 1.912, 10.805], [5.803, 7.892, 7.411], [10.842, 2.792, 8.607], [12.239, 10.899, 8.132], [5.382, 0.551, 4.213], [4.368, 2.342, 8.553]]}}, "notes_on_the_results": {"why_null": "Values of tauc_gap_ev that aren't known to be sound are left out. Values of youngs_modulus_gpa, bulk_modulus_gpa and shear_modulus_gpa that aren't known to be sound are left out."}, "run_times": ["melt and quench on a learned NEP in LAMMPS, and an anneal on PET-MAD-S 1.6, 6 runs (96 to 104 atoms): 1,112 to 1,477 s each on 4 vCPUs (AMD EPYC).", "r²SCAN+rVV10 relaxation in our DFT code, 6 runs (96 to 104 atoms): 65 to 351 s each on 8 vCPUs (AMD EPYC).", "r²SCAN optical spectrum and HSE06 levels in our DFT code, 6 runs (96 to 104 atoms): 87 to 184 s each on 16 vCPUs (AMD EPYC, Intel Xeon)."]}